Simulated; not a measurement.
{"formula": "CdV2(P2O7)2", "space_group": "P-1", "property": "infrared spectrum", "method": {"name": "r²SCAN+U (U = 1 eV on V), from the harmonic vibrations at Γ and the Born charges, with those charges from Berry phases, and with the electronic permittivity in HSE06", "program": "dft", "known_error": "In our tests of r²SCAN on 200 measured infrared and Raman lines of 41 crystals, half of the frequencies were within 1.6% and nine in ten within 7%, soft ones worst, but no intensity was compared with a measurement; none of those tests was on a magnet."}, "notes": ["In our tests HSE06's electronic permittivity was 5% below the measured one in MnO, and 7 to 25% below PBEsol+U's in four oxides.", "By symmetry, the optical modes are 27Ag, seen in Raman spectra alone; and 33Au, seen in infrared spectra alone.", "Only a few kinds of bond are examined in naming a mode's motion, so it may also stretch others.", "The lines are at their harmonic, transverse frequencies. Stability away from Γ wasn't calculated. Intensities are areas, averaged over directions and for a mole of the formula as it's written. A relative one has the largest as 100, and is null where symmetry forbids the line. Only the main shares of the kinetic energy are given.", "The remaining notes are on the crystal's structure and ground state.", "In our tests on oxides, the gap in r²SCAN with a U missed measured ones by 0.5 eV on average, and was about as often too wide as too narrow.", "r²SCAN+U can choose the wrong magnetic order, or give one to a crystal that really has none."], "caution": "Some of these results are doubtful; see the notes after them.", "values": {"infrared_active_lines": 33, "strongest_line_cm-1": 1057, "its_intensity_km_per_mol": 2961, "total_intensity_km_per_mol": 19963, "highest_polar_longitudinal_frequency_cm-1": 1311, "lines": [{"frequency_cm-1": 43, "symmetry": "Au", "relative_intensity": 2, "raman_active": false, "kinetic_energy": "Cd 78%"}, {"frequency_cm-1": 92, "symmetry": "Ag", "relative_intensity": null, "raman_active": true, "kinetic_energy": "O 71%, P 29%", "motion": "shifts P₂O₇ groups"}, {"frequency_cm-1": 102, "symmetry": "Au", "relative_intensity": 2, "raman_active": false, "kinetic_energy": "Cd 53%, O 30%"}, {"frequency_cm-1": 114, "symmetry": "Au", "relative_intensity": 1, "raman_active": false, "kinetic_energy": "Cd 53%, O 26%"}, {"frequency_cm-1": 120, "symmetry": "Ag", "relative_intensity": null, "raman_active": true, "kinetic_energy": "O 86%", "motion": "bends P₂O₇ groups"}, {"frequency_cm-1": 124, "symmetry": "Au", "relative_intensity": 2, "raman_active": false, "kinetic_energy": "O 61%, Cd 25%"}, {"frequency_cm-1": 163, "symmetry": "Ag", "relative_intensity": null, "raman_active": true, "kinetic_energy": "O 89%", "motion": "turns P₂O₇ groups"}, {"frequency_cm-1": 170, "symmetry": "Au", "relative_intensity": 0, "raman_active": false, "kinetic_energy": "O 54%, P 19%", "motion": "turns P₂O₇ groups"}, {"frequency_cm-1": 179, "symmetry": "Ag", "relative_intensity": null, "raman_active": true, "kinetic_energy": "O 77%, P 23%"}, {"frequency_cm-1": 188, "symmetry": "Au", "relative_intensity": 0, "raman_active": false, "kinetic_energy": "O 75%", "motion": "bends P₂O₇ groups"}, {"frequency_cm-1": 192, "symmetry": "Ag", "relative_intensity": null, "raman_active": true, "kinetic_energy": "O 85%, P 15%"}, {"frequency_cm-1": 205, "symmetry": "Ag", "relative_intensity": null, "raman_active": true, "kinetic_energy": "O 78%, P 22%"}, {"frequency_cm-1": 207, "symmetry": "Au", "relative_intensity": 2, "raman_active": false, "kinetic_energy": "O 71%, V 23%"}, {"frequency_cm-1": 227, "symmetry": "Au", "relative_intensity": 3, "raman_active": false, "kinetic_energy": "O 78%"}, {"frequency_cm-1": 228, "symmetry": "Ag", "relative_intensity": null, "raman_active": true, "kinetic_energy": "O 89%", "motion": "bends P₂O₇ groups"}, {"frequency_cm-1": 234, "symmetry": "Au", "relative_intensity": 0, "raman_active": false, "kinetic_energy": "O 66%, V 26%"}, {"frequency_cm-1": 257, "symmetry": "Au", "relative_intensity": 4, "raman_active": false, "kinetic_energy": "V 61%, O 31%"}, {"frequency_cm-1": 262, "symmetry": "Ag", "relative_intensity": null, "raman_active": true, "kinetic_energy": "O 85%", "motion": "bends P₂O₇ groups"}, {"frequency_cm-1": 269, "symmetry": "Au", "relative_intensity": 3, "raman_active": false, "kinetic_energy": "O 47%, V 46%"}, {"frequency_cm-1": 291, "symmetry": "Au", "relative_intensity": 12, "raman_active": false, "kinetic_energy": "V 49%, O 44%"}, {"frequency_cm-1": 312, "symmetry": "Au", "relative_intensity": 18, "raman_active": false, "kinetic_energy": "O 57%, V 34%"}, {"frequency_cm-1": 318, "symmetry": "Ag", "relative_intensity": null, "raman_active": true, "kinetic_energy": "O 89%"}, {"frequency_cm-1": 321, "symmetry": "Au", "relative_intensity": 22, "raman_active": false, "kinetic_energy": "V 51%, O 45%", "motion": "stretches V–O"}, {"frequency_cm-1": 342, "symmetry": "Ag", "relative_intensity": null, "raman_active": true, "kinetic_energy": "O 89%", "motion": "bends P₂O₇ groups"}, {"frequency_cm-1": 351, "symmetry": "Au", "relative_intensity": 22, "raman_active": false, "kinetic_energy": "V 63%, O 29%"}, {"frequency_cm-1": 373, "symmetry": "Au", "relative_intensity": 0, "raman_active": false, "kinetic_energy": "O 79%", "motion": "bends P₂O₇ groups"}, {"frequency_cm-1": 406, "symmetry": "Ag", "relative_intensity": null, "raman_active": true, "kinetic_energy": "O 92%", "motion": "bends P₂O₇ groups"}, {"frequency_cm-1": 413, "symmetry": "Au", "relative_intensity": 7, "raman_active": false, "kinetic_energy": "O 84%", "motion": "bends P₂O₇ groups"}, {"frequency_cm-1": 414, "symmetry": "Ag", "relative_intensity": null, "raman_active": true, "kinetic_energy": "O 91%", "motion": "bends P₂O₇ groups"}, {"frequency_cm-1": 447, "symmetry": "Ag", "relative_intensity": null, "raman_active": true, "kinetic_energy": "O 95%", "motion": "bends P₂O₇ groups"}, {"frequency_cm-1": 448, "symmetry": "Au", "relative_intensity": 9, "raman_active": false, "kinetic_energy": "O 77%, V 19%", "motion": "bends P₂O₇ groups"}, {"frequency_cm-1": 448, "symmetry": "Au", "relative_intensity": 27, "raman_active": false, "kinetic_energy": "O 85%", "motion": "bends P₂O₇ groups"}, {"frequency_cm-1": 485, "symmetry": "Ag", "relative_intensity": null, "raman_active": true, "kinetic_energy": "O 73%, P 27%", "motion": "bends P₂O₇ groups"}, {"frequency_cm-1": 491, "symmetry": "Au", "relative_intensity": 2, "raman_active": false, "kinetic_energy": "O 79%", "motion": "bends P₂O₇ groups"}, {"frequency_cm-1": 510, "symmetry": "Ag", "relative_intensity": null, "raman_active": true, "kinetic_energy": "O 60%, P 40%", "motion": "bends P₂O₇ groups"}, {"frequency_cm-1": 516, "symmetry": "Ag", "relative_intensity": null, "raman_active": true, "kinetic_energy": "O 80%, P 20%", "motion": "bends P₂O₇ groups"}, {"frequency_cm-1": 525, "symmetry": "Au", "relative_intensity": 7, "raman_active": false, "kinetic_energy": "O 73%, P 20%", "motion": "bends P₂O₇ groups"}, {"frequency_cm-1": 542, "symmetry": "Au", "relative_intensity": 33, "raman_active": false, "kinetic_energy": "O 55%, P 32%", "motion": "bends P₂O₇ groups"}, {"frequency_cm-1": 558, "symmetry": "Ag", "relative_intensity": null, "raman_active": true, "kinetic_energy": "O 79%, P 21%", "motion": "bends P₂O₇ groups"}, {"frequency_cm-1": 578, "symmetry": "Ag", "relative_intensity": null, "raman_active": true, "kinetic_energy": "O 73%, P 27%", "motion": "bends P₂O₇ groups"}, {"frequency_cm-1": 579, "symmetry": "Au", "relative_intensity": 6, "raman_active": false, "kinetic_energy": "O 58%, P 27%, V 16%", "motion": "bends P₂O₇ groups"}, {"frequency_cm-1": 613, "symmetry": "Au", "relative_intensity": 7, "raman_active": false, "kinetic_energy": "O 67%, P 20%", "motion": "bends P₂O₇ groups"}, {"frequency_cm-1": 621, "symmetry": "Au", "relative_intensity": 14, "raman_active": false, "kinetic_energy": "O 67%, P 25%", "motion": "bends P₂O₇ groups"}, {"frequency_cm-1": 624, "symmetry": "Ag", "relative_intensity": null, "raman_active": true, "kinetic_energy": "O 74%, P 26%", "motion": "bends P₂O₇ groups"}, {"frequency_cm-1": 743, "symmetry": "Au", "relative_intensity": 4, "raman_active": false, "kinetic_energy": "P 61%, O 37%", "motion": "stretches P–O symmetrically"}, {"frequency_cm-1": 747, "symmetry": "Ag", "relative_intensity": null, "raman_active": true, "kinetic_energy": "P 55%, O 45%", "motion": "stretches P–O symmetrically"}, {"frequency_cm-1": 904, "symmetry": "Ag", "relative_intensity": null, "raman_active": true, "kinetic_energy": "O 76%, P 24%", "motion": "stretches P–O"}, {"frequency_cm-1": 943, "symmetry": "Au", "relative_intensity": 50, "raman_active": false, "kinetic_energy": "O 82%, P 18%", "motion": "stretches P–O"}, {"frequency_cm-1": 986, "symmetry": "Au", "relative_intensity": 82, "raman_active": false, "kinetic_energy": "O 67%, P 32%", "motion": "stretches P–O"}, {"frequency_cm-1": 1005, "symmetry": "Ag", "relative_intensity": null, "raman_active": true, "kinetic_energy": "O 65%, P 35%", "motion": "stretches P–O"}, {"frequency_cm-1": 1020, "symmetry": "Au", "relative_intensity": 49, "raman_active": false, "kinetic_energy": "O 58%, P 41%", "motion": "stretches P–O antisymmetrically"}, {"frequency_cm-1": 1025, "symmetry": "Ag", "relative_intensity": null, "raman_active": true, "kinetic_energy": "O 63%, P 37%", "motion": "stretches P–O antisymmetrically"}, {"frequency_cm-1": 1056, "symmetry": "Ag", "relative_intensity": null, "raman_active": true, "kinetic_energy": "O 79%, P 21%", "motion": "stretches P–O antisymmetrically"}, {"frequency_cm-1": 1057, "symmetry": "Au", "relative_intensity": 100, "raman_active": false, "kinetic_energy": "O 72%, P 28%", "motion": "stretches P–O antisymmetrically"}, {"frequency_cm-1": 1090, "symmetry": "Au", "relative_intensity": 46, "raman_active": false, "kinetic_energy": "O 77%, P 22%", "motion": "stretches P–O antisymmetrically"}, {"frequency_cm-1": 1107, "symmetry": "Ag", "relative_intensity": null, "raman_active": true, "kinetic_energy": "O 81%, P 19%", "motion": "stretches P–O"}, {"frequency_cm-1": 1161, "symmetry": "Au", "relative_intensity": 37, "raman_active": false, "kinetic_energy": "O 69%, P 31%", "motion": "stretches P–O antisymmetrically"}, {"frequency_cm-1": 1162, "symmetry": "Ag", "relative_intensity": null, "raman_active": true, "kinetic_energy": "O 70%, P 30%", "motion": "stretches P–O antisymmetrically"}, {"frequency_cm-1": 1188, "symmetry": "Au", "relative_intensity": 100, "raman_active": false, "kinetic_energy": "O 68%, P 32%", "motion": "stretches P–O"}, {"frequency_cm-1": 1282, "symmetry": "Ag", "relative_intensity": null, "raman_active": true, "kinetic_energy": "O 65%, P 35%", "motion": "stretches P–O antisymmetrically"}]}, "structure": {"cell": {"a": 4.794, "b": 7.005, "c": 7.794, "alpha": 89.22, "beta": 87.81, "gamma": 73.06}, "sites": [["Cd", "1a", 0, 0, 0], ["V", "1b", 0, 0, 0.5], ["V", "1e", 0.5, 0.5, 0], ["P", "2i", 0.0323, 0.3847, 0.248], ["P", "2i", 0.3864, 0.2088, 0.7211], ["O", "2i", 0.076, 0.2224, 0.3786], ["O", "2i", 0.105, 0.6681, 0.9149], ["O", "2i", 0.1805, 0.0764, 0.7321], ["O", "2i", 0.1991, 0.4284, 0.6691], ["O", "2i", 0.3093, 0.4405, 0.2082], ["O", "2i", 0.3876, 0.8437, 0.4215], ["O", "2i", 0.492, 0.7768, 0.1011]], "relaxed_in": "r²SCAN+U (U = 1 eV on V)", "starting_structure": "a measured one from the Crystallography Open Database"}, "ground_state": {"method": "r²SCAN+U", "program": "dft", "energy_above_hull_meV_per_atom": 0, "magnetic_order": "ferromagnetic", "kind_of_order_is_decided_in_this_method": false}, "notes_on_the_results": {"notes": ["Those differ slightly, which adds to the error of any difference between the runs, and can by itself fail a check.", "The second strongest line, at 1188 cm⁻¹, is 100% as strong as the strongest, so a small error could make them change places.", "The Born charges, as means over directions and each element's atoms, are 2.54 for Cd, 3.82 for V, 4.04 for P and −1.88 for O. A line's dipole needn't follow from the mean Born charges, since their principal values run from 2.05 to 2.95 for Cd, from 3.04 to 4.88 for V, from 3.16 to 4.80 for P and from −3.88 to −1.00 for O.", "The remaining notes are on the crystal's structure and ground state.", "The magnetic order is undecided, since the lowest states are too close to rank with confidence.", "The gap depends on the order: in r²SCAN+U and on the same k-points, another state, with opposed spins and no net moment, has a gap that is 0.17 eV wider."]}, "run_times": {"this_property": ["r²SCAN+U finite-difference Γ-point phonons with their ground state (21 atoms, 96 k-points, spin-polarised): 26 min on 16 vCPUs (Intel Xeon).", "r²SCAN+U single point with Berry-phase polarisation, 64 runs (21 atoms, 240 k-points, spin-polarised): 56 s to 1.8 min each on 16 vCPUs, summing to 81 min.", "HSE06 single point (21 atoms, 36 k-points, spin-polarised): 8.0 min on 16 vCPUs (AMD EPYC).", "HSE06 DFPT permittivity and Born charges with their ground state (21 atoms, 36 k-points, further k-points of its own for the field's response, spin-polarised): 7.0 min on 32 vCPUs (AMD EPYC).", "r²SCAN+U finite-difference Γ-point phonons with their ground state (21 atoms, 420 k-points, spin-polarised): 2.7 h on 16 vCPUs (AMD EPYC).", "Together these used 78 vCPU-hours."]}}